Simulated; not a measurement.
{"material": "amorphous SiO₂/largely crystalline HfO₂ with an oxide layer of 50% Ga and 50% Gd", "family": "dipole layers between amorphous silica and largely crystalline hafnia", "design": {"dopant": "Ga", "codopant": "Gd", "share": 50}, "added_cations_1e14_per_cm2": {"Ga": 3.63, "Gd": 3.63}, "method": "Learned potentials made this structure. NEP89 quenched the two films, and PET-MAD relaxed them, and then, with every mass set to 25 u, melted the middle of the stack at 5000 K, held it at 3200 K for 4.5 ps, cooled it to 1400 K in 9 ps and then to 100 K, and relaxed it. r²SCAN in VASP at 420 eV (PAW, Γ point, dipole correction) then relaxed it for up to 12 steps, towards 0.12 eV/Å. Atoms tagged 0 stayed where the potentials put them, and those tagged 2 moved as one body. A threshold shift is the vacuum step of a blank, which is the same stack with a layer of HfO₂, less this stack's. The learned potential is poor for open 4f shells, so it melted Y in place of Gd, and only the DFT relaxation tells the two apart. There Gd is trivalent, with its 4f electrons held in the core, so their levels are left out of the gap. Our DFT code has no PAW file of Eu, Gd or Yb with 4f in the core, so VASP calculated these cells. The undoped ones are our DFT code's.", "check_against_measurements": "This method missed its check: for six elements, differences between mean shifts were 0.32 V off, where 0.25 was allowed and predicting no change gives 0.44. That supports a large change's direction, and not its size. The other quantities are unchecked. No measured shift was compared for Ga. Measured with Gd alone, in other stacks: about −0.35 V from a cap of unknown dose, though +0.11 V without the gate's silicon overlayer (Caraveo-Frescas et al., Applied Physics Letters, 2012).", "limits": "There is no silicon channel, gate metal or fixed charge, and the layer was put at the interface by hand. The potentials have no explicit long-range electrostatics. PET-MAD's energies favour large dipoles more than r²SCAN's do, so it probably exaggerates differences between layers. The slab's free faces can set its gap. The melt's height is fixed by an assumed volume for each oxide, which the added thickness mostly repeats.", "note": "This is one small glass. Its step scatters from glass to glass by 0.6 to 1.2 V, depending on the layer, so only the mean of many is a prediction. A state's shares are of its weight inside VASP's PAW spheres, and another division would give other shares.", "zero_of_the_shifts": "The blank only adds HfO₂ to HfO₂, which should shift nothing, yet its vacuum step lies 0.26 ± 0.05 V from that of the stack with no layer, for an unknown cause. So the zero of these shifts is unsure by about that much, and those from the blank were mostly more negative than the measured ones. This layer's mean shift is negative from the blank and positive from the stack with no layer, so the calculation doesn't show which way it moves a threshold.", "threshold_shift_of_all_cells_V": {"mean": -0.247, "standard_error": 0.072, "cells": 127, "mean_from_the_stack_with_no_layer": 0.017}, "r2SCAN": {"vacuum_step_hafnia_less_silica_eV": 0.95, "slab_gap_eV": 2.653, "highest_filled_state_shares": {"O": 0.94, "Si": 0.0, "Hf": 0.06, "Ga": 0.0, "Gd": 0.0}, "lowest_empty_state_shares": {"O": 0.38, "Si": 0.05, "Hf": 0.12, "Ga": 0.3, "Gd": 0.15}, "threshold_shift_V": -2.301, "largest_force_left_eV_per_angstrom": 0.2, "dopants": {"Ga": {"effective_coordination_number": 4.2, "oxygen_bond_angstrom": 1.901, "share_of_its_oxygens_on_Si": 0.41, "share_of_its_oxygens_on_Hf": 0.71}, "Gd": {"effective_coordination_number": 5.14, "oxygen_bond_angstrom": 2.263, "share_of_its_oxygens_on_Si": 0.63, "share_of_its_oxygens_on_Hf": 0.42}}, "Si_O_Si_bridges": 39, "oxygens_on_one_Si": 18, "O_O_bonds": 0}, "structure_from_the_learned_potentials": {"cell_angstrom": [10.5, 10.5, 29.0], "elements": "O O O O Si O O Si O Si O Si O O O O O Si Si O O Si Si Si O Si O O O Si O O O Si Si O O O Si O Si O O Si O Si O O Si O O O O O Si O O O O O O Si O Si Si O O O Si O O Si O O Hf O O O O O Hf O Hf Hf O O O Hf Hf O Hf Hf O O Hf Hf O O O O O O O O O Hf O O Hf Hf O O O O O O O Hf O O O Hf Hf Hf O Hf Hf O O O Hf O O O Hf O O O Hf O Hf O Hf O Ga O O O O Ga O Gd O Ga O O O O Gd O Gd O Ga Gd", "tags": "11101010110011101010101001111111010100000111000000000001100111001111000111221212221211212222211111112212122121221211212111211122221221122111212211111111111111111111", "positions_angstrom": [[9.587, 9.214, 15.21], [7.027, 8.07, 9.547], [2.308, 3.012, 16.433], [5.884, 2.443, 5.727], [1.626, 3.601, 15.031], [0.564, 1.267, 5.642], [10.112, 4.002, 10.435], [8.22, 1.629, 8.527], [8.802, 6.228, 9.805], [3.616, 5.996, 10.412], [4.979, 0.571, 7.493], [3.121, 4.092, 7.91], [7.465, 4.009, 14.811], [0.545, 8.375, 10.281], [2.317, 7.953, 12.389], [8.508, 2.124, 5.488], [10.325, 8.12, 12.982], [9.2, 8.319, 6.104], [1.336, 7.544, 9.079], [8.0, 7.351, 5.498], [5.732, 0.836, 10.164], [5.835, 0.018, 8.746], [8.435, 1.12, 12.949], [1.862, 1.843, 9.004], [3.276, 1.653, 5.858], [5.406, 7.627, 8.977], [6.906, 1.519, 12.465], [3.336, 4.758, 9.409], [0.438, 6.13, 11.522], [0.369, 8.761, 14.39], [8.444, 2.027, 10.042], [0.656, 6.052, 8.905], [7.012, 6.582, 7.775], [10.246, 5.558, 10.168], [3.934, 6.487, 6.397], [2.687, 7.224, 9.926], [9.583, 1.3, 7.724], [5.411, 6.386, 5.703], [4.66, 1.943, 6.677], [0.157, 7.94, 5.455], [6.974, 6.236, 6.174], [2.194, 2.963, 13.671], [3.02, 1.979, 10.084], [9.846, 2.436, 10.734], [1.915, 0.639, 7.913], [9.534, 1.0, 6.121], [1.792, 3.168, 8.042], [2.84, 7.321, 5.538], [8.152, 7.243, 8.736], [7.395, 0.229, 8.339], [2.162, 9.77, 5.652], [4.149, 7.168, 7.839], [7.429, 4.682, 5.856], [3.195, 5.057, 6.622], [1.643, 8.293, 6.035], [4.406, 7.635, 14.164], [5.116, 6.594, 10.202], [9.048, 9.944, 5.853], [7.467, 2.858, 7.769], [5.558, 4.861, 18.307], [3.486, 5.364, 11.935], [5.741, 0.612, 11.775], [4.41, 3.12, 7.766], [1.981, 0.748, 6.267], [6.656, 5.355, 14.487], [0.549, 1.666, 10.001], [4.985, 9.17, 8.992], [7.148, 6.267, 13.286], [7.337, 3.072, 6.161], [9.196, 7.953, 7.707], [1.437, 8.235, 7.632], [0.861, 7.694, 11.775], [3.842, 3.025, 19.79], [7.729, 1.516, 16.94], [2.249, 0.602, 23.117], [0.497, 7.001, 23.541], [5.868, 7.548, 18.088], [2.253, 9.849, 21.533], [3.993, 6.705, 16.622], [5.75, 9.856, 21.529], [9.248, 0.603, 23.115], [5.75, 7.329, 21.73], [8.489, 1.221, 18.781], [5.749, 0.606, 23.113], [1.335, 9.966, 17.406], [8.185, 4.441, 17.342], [5.749, 2.079, 21.723], [4.038, 6.634, 18.67], [7.5, 8.443, 22.013], [7.5, 4.56, 23.486], [5.749, 5.855, 23.118], [0.501, 3.188, 22.015], [4.001, 4.56, 23.49], [5.032, 4.884, 14.35], [8.054, 10.198, 15.955], [9.318, 8.148, 18.986], [6.171, 9.815, 17.046], [0.473, 8.7, 19.889], [8.839, 9.898, 17.921], [2.301, 7.586, 18.331], [0.499, 4.558, 23.486], [9.25, 7.324, 21.72], [0.46, 3.48, 19.992], [7.502, 7.003, 23.54], [7.521, 8.683, 19.894], [7.5, 3.193, 22.012], [2.249, 7.321, 21.727], [8.387, 6.25, 19.104], [3.998, 8.441, 22.017], [9.357, 4.393, 19.126], [7.5, 9.811, 23.488], [0.498, 9.808, 23.484], [7.694, 3.128, 19.748], [2.25, 2.072, 21.725], [4.025, 10.336, 18.467], [2.932, 4.988, 18.176], [3.997, 7.001, 23.545], [5.784, 9.443, 19.315], [9.251, 2.074, 21.725], [0.455, 4.846, 17.908], [4.12, 8.337, 19.922], [5.439, 8.057, 15.988], [3.999, 3.192, 22.015], [8.786, 3.082, 15.996], [6.632, 6.307, 15.902], [2.14, 9.844, 19.215], [2.249, 5.852, 23.118], [5.749, 4.607, 21.531], [3.999, 1.752, 23.541], [4.001, 9.81, 23.49], [1.875, 3.158, 18.668], [7.498, 1.753, 23.538], [9.247, 9.852, 21.53], [10.132, 7.336, 17.4], [5.656, 2.89, 19.134], [9.25, 4.601, 21.529], [0.499, 1.75, 23.544], [9.742, 2.52, 17.968], [1.326, 6.442, 17.046], [1.747, 1.26, 19.154], [9.249, 5.854, 23.112], [5.016, 2.356, 17.225], [0.5, 8.438, 22.012], [2.252, 4.6, 21.534], [4.748, 0.568, 16.969], [3.967, 9.902, 15.62], [1.362, 7.807, 15.341], [0.031, 3.625, 15.197], [6.875, 8.98, 14.792], [2.16, 9.538, 15.961], [4.335, 1.095, 12.476], [4.197, 4.336, 16.437], [8.631, 10.111, 12.504], [3.598, 6.026, 13.763], [5.699, 9.519, 12.156], [6.475, 0.926, 19.235], [1.505, 9.97, 14.215], [8.507, 1.284, 14.599], [7.477, 8.343, 12.761], [2.325, 5.187, 15.04], [3.346, 2.944, 11.908], [9.578, 2.12, 12.297], [7.068, 5.884, 17.789], [3.619, 9.48, 13.216]]}, "structure_after_r2SCAN": {"cell_angstrom": [10.5, 10.5, 29.0], "elements": "O O O O Si O O Si O Si O Si O O O O O Si Si O O Si Si Si O Si O O O Si O O O Si Si O O O Si O Si O O Si O Si O O Si O O O O O Si O O O O O O Si O Si Si O O O Si O O Si O O Hf O O O O O Hf O Hf Hf O O O Hf Hf O Hf Hf O O Hf Hf O O O O O O O O O Hf O O Hf Hf O O O O O O O Hf O O O Hf Hf Hf O Hf Hf O O O Hf O O O Hf O O O Hf O Hf O Hf O Ga O O O O Ga O Gd O Ga O O O O Gd O Gd O Ga Gd", "tags": "11101010110011101010101001111111010100000111000000000001100111001111000111221212221211212222211111112212122121221211212111211122221221122111212211111111111111111111", "positions_angstrom": [[9.464, 9.378, 15.002], [7.048, 8.07, 9.56], [2.131, 3.236, 16.233], [5.884, 2.443, 5.727], [1.428, 3.796, 14.84], [0.564, 1.267, 5.642], [10.179, 3.952, 10.223], [8.22, 1.629, 8.527], [8.81, 6.178, 9.731], [3.603, 6.048, 10.344], [4.979, 0.571, 7.493], [3.121, 4.092, 7.91], [7.212, 4.085, 14.551], [0.512, 8.329, 10.286], [2.22, 7.772, 12.449], [8.508, 2.124, 5.488], [10.188, 8.121, 12.873], [9.2, 8.319, 6.104], [1.336, 7.56, 9.076], [8.0, 7.351, 5.498], [5.706, 0.927, 10.09], [5.835, 0.018, 8.746], [8.459, 1.216, 12.813], [1.862, 1.843, 9.004], [3.276, 1.653, 5.858], [5.427, 7.615, 8.963], [6.927, 1.627, 12.348], [3.328, 4.805, 9.357], [0.366, 6.051, 11.488], [0.241, 8.917, 14.209], [8.455, 2.03, 10.029], [0.697, 6.06, 8.872], [7.012, 6.582, 7.775], [10.253, 5.515, 10.089], [3.934, 6.487, 6.397], [2.713, 7.314, 9.892], [9.583, 1.3, 7.724], [5.411, 6.386, 5.703], [4.66, 1.943, 6.677], [0.157, 7.94, 5.455], [6.974, 6.236, 6.174], [2.062, 3.101, 13.528], [3.01, 2.011, 10.086], [9.884, 2.433, 10.673], [1.915, 0.639, 7.913], [9.534, 1.0, 6.121], [1.792, 3.168, 8.042], [2.84, 7.321, 5.538], [8.152, 7.243, 8.736], [7.395, 0.229, 8.339], [2.162, 9.77, 5.652], [4.149, 7.168, 7.839], [7.429, 4.682, 5.856], [3.195, 5.057, 6.622], [1.643, 8.293, 6.035], [4.398, 7.811, 13.902], [5.125, 6.589, 10.174], [9.048, 9.944, 5.853], [7.467, 2.858, 7.769], [5.411, 5.067, 18.014], [3.389, 5.449, 11.826], [5.752, 0.72, 11.705], [4.41, 3.12, 7.766], [1.981, 0.748, 6.267], [6.455, 5.46, 14.191], [0.546, 1.591, 9.962], [5.019, 9.159, 8.979], [7.02, 6.322, 12.987], [7.337, 3.072, 6.161], [9.196, 7.953, 7.707], [1.437, 8.235, 7.632], [0.769, 7.602, 11.773], [3.698, 3.283, 19.434], [7.561, 1.704, 16.692], [2.096, 0.89, 22.734], [0.344, 7.289, 23.159], [5.732, 7.749, 17.779], [2.1, 10.137, 21.15], [3.836, 6.951, 16.315], [5.597, 10.144, 21.147], [9.095, 0.892, 22.732], [5.597, 7.617, 21.348], [8.339, 1.456, 18.539], [5.596, 0.894, 22.731], [1.153, 10.263, 17.084], [8.039, 4.67, 17.021], [5.596, 2.367, 21.341], [3.884, 6.894, 18.354], [7.347, 8.731, 21.63], [7.347, 4.849, 23.104], [5.596, 6.144, 22.736], [0.348, 3.477, 21.632], [3.848, 4.848, 23.107], [4.814, 5.059, 14.041], [7.953, 10.373, 15.779], [9.179, 8.367, 18.711], [6.049, 10.014, 16.763], [0.343, 8.962, 19.543], [8.733, 10.133, 17.678], [2.181, 7.879, 17.999], [0.346, 4.847, 23.104], [9.097, 7.612, 21.338], [0.279, 3.675, 19.638], [7.35, 7.291, 23.158], [7.361, 8.933, 19.542], [7.347, 3.481, 21.63], [2.096, 7.61, 21.344], [8.247, 6.484, 18.782], [3.845, 8.729, 21.634], [9.215, 4.631, 18.784], [7.347, 10.099, 23.106], [0.345, 10.096, 23.101], [7.538, 3.362, 19.405], [2.096, 2.36, 21.343], [3.88, 10.544, 18.101], [2.767, 5.282, 17.883], [3.844, 7.29, 23.162], [5.633, 9.693, 19.0], [9.098, 2.363, 21.343], [0.3, 5.075, 17.605], [3.972, 8.606, 19.574], [5.339, 8.242, 15.712], [3.846, 3.48, 21.632], [8.596, 3.248, 15.748], [6.433, 6.438, 15.587], [2.004, 10.091, 18.877], [2.096, 6.14, 22.736], [5.596, 4.895, 21.149], [3.846, 2.04, 23.158], [3.848, 10.098, 23.108], [1.767, 3.409, 18.405], [7.345, 2.041, 23.156], [9.094, 10.14, 21.148], [10.026, 7.587, 17.143], [5.524, 3.107, 18.839], [9.097, 4.889, 21.146], [0.346, 2.038, 23.162], [9.541, 2.744, 17.666], [1.198, 6.655, 16.789], [1.66, 1.509, 18.815], [9.096, 6.143, 22.73], [4.913, 2.578, 16.927], [0.347, 8.726, 21.63], [2.099, 4.889, 21.151], [4.656, 0.799, 16.644], [3.868, 10.087, 15.301], [1.272, 8.002, 15.133], [-0.167, 3.804, 14.936], [6.839, 9.1, 14.592], [2.063, 9.764, 15.711], [4.37, 1.212, 12.433], [4.069, 4.537, 16.152], [8.686, 10.236, 12.29], [3.328, 6.312, 13.568], [5.688, 9.621, 12.0], [6.324, 1.153, 18.92], [1.37, 10.101, 13.912], [8.484, 1.398, 14.44], [7.484, 8.423, 12.601], [2.097, 5.393, 14.827], [3.393, 3.101, 11.903], [9.613, 2.244, 12.238], [6.919, 6.096, 17.491], [3.527, 9.608, 13.0]]}, "run_times": ["melt and quench of 2 cells with the learned potential PET-MAD, 64 runs (164 atoms): 2,057 to 6,006 s each on 4 vCPUs (AMD EPYC, Intel Xeon).", "r²SCAN relaxation in VASP, 128 runs (164 atoms): 803 to 10,857 s each on 16 vCPUs (AMD EPYC, Intel Xeon).", "HSE06 single point in VASP, 4 runs (164 atoms): 1,574 to 2,315 s each on 16 vCPUs (AMD EPYC, Intel Xeon)."]}